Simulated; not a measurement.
{"material": "amorphous Si₄₉Ga₂₁Te₃₀", "family": "selector and phase-change alloys", "design": {"base": "Si", "second": "Te", "second_percent": 30, "third": "Ga", "third_percent": 21, "fourth": null, "fourth_percent": 0}, "nominal_atomic_percent": {"Ga": 21.0, "Si": 49.0, "Te": 30.0}, "method": "One cell of this glass, which learned potentials quenched from the melt and DFT then relaxed. One cell's values scatter about the glass's. The melts were cooled under a load, which was chosen to bring six trial glasses near their measured densities. So fast a quench leaves more disorder than a real glass has, and the composition may really crystallise or unmix. VASP then calculated the cells in r²SCAN+rVV10 at one k-point, without spin. A cell counts as relaxed if no force is over 0.15 eV/Å. A learned potential proposes how the ions follow a strain or a field, and directions in which it slides are pinned. That can leave one cell's modulus a fifth too high. The moduli are Voigt's averages, an upper bound. Neighbours are counted within 0.4 Å of the sum of their covalent radii but not across four-membered rings, and their means are over the atoms. The mean bond length averages each kind of bond's median. The formation energy is from the elements' crystals and molecules, whose runs had their own cutoff and k-meshes, with no correction. The electrons' responses are plain r²SCAN's. The spectrum is of independent electrons on a finer mesh, with the empty bands raised by HSE06's shift. Tauc's line is fitted where α is 100,000 to 400,000 per cm. The index is at 1550 nm, from that spectrum alone. The index leaves out the defects' absorption, below the Tauc gap or under 0.25 eV in r²SCAN. A nearly gapless cell's index can be a fifth from the others'.", "check_against_measurements": {"summary": "Against measurements on chalcogenide films and glasses, this method's mean error, and its root-mean-square error in a change, were: density 3% low and 4% (32 cases, and 1 with no value); Young's modulus 14% low and 20% (32 cases); index 7% high and 11% (18 cases); dielectric constant κ 4% high and 24% (8 cases, and 2 with no value); Tauc gap 22% low and 29% (27 cases). Over amorphous materials of all sorts, they were 1% high and 2% for 50 bond lengths, and 1% high and 13% for 53 coordination numbers. Between like materials the Tauc gap did no better than predicting no change. There were too few cases to judge dielectric constant κ. No formation energy or thermal conductivity was compared.", "properties": {"density": {"bar": "met", "least_change_taken_as_resolved": "10%"}, "Young's modulus": {"bar": "missed, with an error in a change of 20%, against a bar of 13% and 44% for predicting no change", "least_change_taken_as_resolved": "22%"}, "refractive index": {"bar": "missed, with an error in a change of 11%, against a bar of 3.5% and 22% for predicting no change", "least_change_taken_as_resolved": "13%"}, "mean bond length": {"bar": "missed, with an error in a change of 2.7% among films, against a bar of 2% and 22% for predicting no change", "least_change_taken_as_resolved": "4%"}, "mean coordination number": {"bar": "missed, with an error in a change of 13% (15% among films), against a bar of 10% and 69% for predicting no change", "least_change_taken_as_resolved": "17%"}}, "failed": {"Tauc gap, between like materials": "an error in a change of 29%, against a bar of 9% and 24% for predicting no change"}}, "atoms_in_the_cell": {"Ga": 22, "Si": 51, "Te": 31}, "density_g_per_cm3": 4.085, "youngs_modulus_gpa": 51.0, "mean_coordination": 3.558, "mean_bond_length_angstrom": 2.491, "formation_energy_ev_per_atom": 0.051, "bulk_modulus_gpa": 35.744, "shear_modulus_gpa": 20.203, "failures": [], "structure_from_the_learned_potential": {"cubic_cell_side_angstrom": 14.023, "positions_angstrom": {"Ga": [[10.251, 3.568, 1.258], [7.405, 6.202, 4.467], [13.022, 0.555, 10.344], [7.918, 10.028, 0.199], [5.392, 4.935, 1.263], [11.53, 5.01, 11.257], [12.922, 0.335, 0.349], [0.23, 10.373, 8.969], [1.434, 11.671, 3.551], [1.73, 3.063, 2.337], [7.317, 10.334, 5.084], [11.677, 10.967, 6.596], [13.099, 0.736, 4.716], [4.709, 2.102, 5.421], [7.606, 1.319, 0.849], [1.214, 11.926, 12.055], [10.097, 7.742, 2.799], [10.149, 1.551, 11.951], [4.051, 4.345, 7.849], [10.483, 11.5, 3.251], [5.82, 11.455, 12.095], [4.055, 0.682, 9.148]], "Si": [[1.781, 3.592, 7.79], [1.653, 9.58, 12.431], [8.365, 7.895, 1.241], [1.639, 12.196, 9.744], [11.086, 5.246, 5.299], [12.236, 3.732, 6.672], [8.693, 4.519, 13.661], [2.582, 1.042, 5.603], [2.577, 12.755, 13.8], [3.478, 11.396, 6.7], [2.087, 1.288, 7.882], [4.115, 1.213, 11.567], [2.934, 7.131, 9.925], [0.91, 2.218, 4.431], [11.559, 2.186, 13.821], [5.185, 13.166, 3.689], [12.948, 3.625, 12.691], [6.504, 11.368, 3.11], [0.456, 4.301, 9.576], [3.741, 6.179, 0.054], [1.493, 10.024, 6.901], [12.283, 4.733, 8.896], [0.824, 9.614, 4.688], [0.441, 13.829, 8.619], [2.7, 7.467, 1.794], [4.14, 8.038, 5.019], [4.751, 8.172, 2.756], [1.217, 6.046, 10.957], [6.721, 3.396, 0.051], [12.584, 9.285, 5.078], [3.789, 12.28, 8.855], [6.584, 6.781, 2.282], [4.894, 7.891, 12.82], [4.659, 13.437, 13.035], [11.691, 9.444, 2.96], [2.231, 4.908, 12.808], [12.411, 7.119, 5.936], [5.545, 9.855, 13.863], [0.454, 3.969, 5.938], [0.601, 6.306, 5.615], [2.61, 11.22, 1.549], [1.938, 7.577, 4.106], [3.559, 8.965, 11.194], [1.597, 9.275, 0.734], [8.767, 6.785, 13.317], [2.275, 2.514, 12.282], [5.201, 9.845, 6.274], [4.784, 10.339, 1.934], [0.253, 2.526, 11.121], [4.849, 10.599, 10.071], [3.075, 12.896, 4.854]], "Te": [[9.288, 1.679, 2.73], [11.534, 5.403, 2.776], [8.922, 8.264, 5.244], [0.368, 4.786, 0.57], [3.965, 4.026, 3.339], [4.66, 5.359, 10.142], [7.886, 0.142, 12.367], [10.648, 0.927, 9.519], [11.684, 10.769, 9.142], [5.82, 2.413, 7.902], [6.729, 0.615, 4.904], [9.166, 3.913, 11.246], [10.93, 7.395, 12.234], [6.1, 2.775, 11.67], [11.094, 1.56, 6.062], [5.134, 0.473, 1.379], [12.893, 13.014, 2.717], [13.797, 12.714, 6.387], [7.096, 7.465, 11.572], [12.739, 12.716, 12.324], [11.834, 7.174, 8.372], [2.195, 7.495, 7.475], [13.06, 9.392, 0.828], [9.488, 12.169, 5.617], [13.924, 8.346, 11.032], [8.771, 4.453, 5.79], [8.435, 12.194, 1.676], [5.362, 6.131, 6.173], [1.555, 1.095, 0.405], [8.56, 11.352, 11.943], [6.179, 9.107, 8.51]]}}, "structure_relaxed_by_dft": {"cubic_cell_side_angstrom": 14.118, "positions_angstrom": {"Ga": [[10.296, 3.61, 1.236], [7.453, 6.23, 4.468], [13.121, 0.558, 10.402], [8.0, 10.15, 0.168], [5.413, 5.0, 1.265], [11.633, 5.043, 11.343], [13.037, 0.316, 0.327], [0.291, 10.422, 9.013], [1.455, 11.746, 3.547], [1.756, 3.071, 2.363], [7.338, 10.368, 5.087], [11.757, 11.002, 6.63], [13.207, 0.756, 4.755], [4.745, 2.075, 5.489], [7.557, 1.403, 0.927], [1.2, 11.974, 12.118], [10.142, 7.844, 2.81], [10.258, 1.571, 12.1], [4.092, 4.361, 7.901], [10.585, 11.559, 3.274], [5.884, 11.565, 12.153], [4.103, 0.669, 9.214]], "Si": [[1.812, 3.594, 7.87], [1.629, 9.606, 12.519], [8.384, 7.971, 1.245], [1.689, 12.276, 9.806], [11.234, 5.315, 5.299], [12.366, 3.796, 6.722], [8.737, 4.54, 13.722], [2.596, 1.041, 5.646], [2.594, 12.813, 13.862], [3.505, 11.497, 6.738], [2.114, 1.272, 7.934], [4.124, 1.208, 11.659], [2.962, 7.164, 9.98], [0.925, 2.251, 4.471], [11.666, 2.202, 13.978], [5.196, 13.188, 3.704], [13.035, 3.622, 12.798], [6.56, 11.418, 3.099], [0.471, 4.313, 9.642], [3.742, 6.226, 0.068], [1.515, 10.155, 6.894], [12.396, 4.788, 8.947], [0.85, 9.676, 4.693], [0.452, 13.904, 8.68], [2.698, 7.515, 1.823], [4.172, 8.075, 5.057], [4.764, 8.207, 2.789], [1.255, 6.048, 11.022], [6.714, 3.473, 0.007], [12.702, 9.346, 5.096], [3.842, 12.363, 8.911], [6.614, 6.847, 2.282], [4.871, 7.953, 12.909], [4.692, 13.518, 13.146], [11.806, 9.5, 2.976], [2.245, 4.921, 12.905], [12.524, 7.186, 5.994], [5.59, 9.916, 13.924], [0.495, 3.995, 5.996], [0.613, 6.341, 5.672], [2.687, 11.285, 1.524], [1.96, 7.621, 4.159], [3.537, 9.028, 11.268], [1.623, 9.336, 0.743], [8.774, 6.809, 13.428], [2.253, 2.504, 12.356], [5.213, 9.921, 6.303], [4.844, 10.363, 1.93], [0.229, 2.544, 11.191], [4.846, 10.659, 10.153], [3.092, 12.984, 4.882]], "Te": [[9.131, 1.947, 2.85], [11.604, 5.504, 2.75], [8.937, 8.281, 5.276], [0.38, 4.817, 0.558], [4.006, 4.036, 3.335], [4.828, 5.532, 10.092], [7.942, 0.263, 12.563], [10.666, 0.729, 9.707], [11.828, 10.821, 9.198], [5.864, 2.432, 7.957], [6.728, 0.521, 4.965], [9.258, 3.928, 11.307], [10.978, 7.389, 12.417], [6.058, 2.839, 11.736], [11.218, 1.598, 6.173], [5.111, 0.466, 1.422], [13.032, 13.093, 2.736], [13.852, 12.809, 6.438], [7.126, 7.588, 11.684], [12.823, 12.78, 12.39], [11.899, 7.233, 8.434], [2.178, 7.587, 7.547], [13.177, 9.46, 0.838], [9.542, 12.177, 5.65], [14.024, 8.312, 11.122], [8.924, 4.493, 5.75], [8.506, 12.298, 1.689], [5.4, 6.143, 6.179], [1.568, 1.064, 0.412], [8.585, 11.538, 11.985], [6.201, 9.226, 8.562]]}}, "run_times": ["melt and quench on a learned NEP in LAMMPS, and an anneal on PET-MAD-S 1.6, 6 runs (96 to 104 atoms): 1,463 to 1,993 s each on 4 vCPUs (AMD EPYC).", "r²SCAN+rVV10 relaxation in VASP, 6 runs (96 to 104 atoms): 450 to 1,247 s each on 16 vCPUs (AMD EPYC, Intel Xeon).", "r²SCAN response to a field in VASP, with no result: 97 s on 16 vCPUs (AMD EPYC).", "r²SCAN+rVV10 elastic constants in VASP, 6 runs (96 to 104 atoms): 597 to 1,103 s each on 16 vCPUs (AMD EPYC, Intel Xeon).", "HSE06 levels in VASP, 4 runs (96 to 104 atoms): 101 to 266 s each on 16 vCPUs (AMD EPYC).", "r²SCAN optical spectrum in VASP, 4 runs (96 to 104 atoms): 439 to 712 s each on 16 vCPUs (AMD EPYC).", "r²SCAN response to a field in VASP, 3 runs (96 to 104 atoms): 2,242 to 5,385 s each on 16 vCPUs (AMD EPYC).", "r²SCAN+rVV10 force constants in VASP, 3 runs (96 to 104 atoms): 390 to 596 s each on 16 vCPUs (AMD EPYC, Intel Xeon)."]}